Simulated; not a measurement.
{"formula": "ScGa3N4", "space_group": "Cm", "property": "Seebeck coefficient against doping and temperature", "of": {"carriers": "holes"}, "method": {"name": "Boltzmann equation at a constant relaxation time, on HSE06's bands with spin–orbit coupling, as our own script fitted them to its levels and r²SCAN's", "program": "The DFT code and BoltzTraP2 26.3.1"}, "notes": ["BoltzTraP2 interpolated the bands from 378 k-points that symmetry leaves distinct, and misses further points near the edges by about 2 meV.", "Each mass is that of one parabolic band with as many holes and the same conductivity or Seebeck coefficient.", "The values without an axis are for grains of all orientations side by side. In so low a symmetry the axes are the conductivity's principal ones, which are found anew at each doping and temperature.", "While one sign of carrier conducts, the coefficient depends on how the relaxation time changes with energy, and not on its length. The second set of values has scattering in proportion to the density of states, which in doped crystals missed measurements by more, nearly always falling short, and sometimes had the wrong sign.", "Doping only moves the Fermi level in the static crystal's bands, which is crude at 10²¹ per cm³. Phonon drag and polarons are left out, and whether the crystal can be so doped or so heated isn't calculated.", "The remaining notes are on the crystal's structure and ground state.", "The gap in r²SCAN is typically 20 to 30% too narrow, by our tests."], "caution": "Some of these results are doubtful; see the notes after them.", "structure": {"cell": {"a": 11.922, "b": 3.263, "c": 5.664, "beta": 118.33}, "sites": [["Sc", "2a", 0, 0, 0], ["Ga", "2a", 0.2433, 0, 0.9038], ["Ga", "2a", 0.4974, 0, 0.4916], ["Ga", "2a", 0.7493, 0, 0.4161], ["N", "2a", 0.057, 0, 0.7067], ["N", "2a", 0.3067, 0, 0.3015], ["N", "2a", 0.5645, 0, 0.242], ["N", "2a", 0.8014, 0, 0.8011]], "relaxed_in": "r²SCAN", "starting_structure": "an ordered model of a disordered alloy, made by putting other elements into a structure from the Materials Project or the Crystallography Open Database and relaxing it with the learned potential PET-OMat"}, "values": {"net_doping_per_cm3": [1e+18, 1e+19, 1e+20, 1e+21], "seebeck_coefficient_microvolt_per_K": {"300 K": [673, 476, 283, 115], "600 K": [764, 566, 368, 179], "900 K": [807, 609, 411, 216]}, "seebeck_coefficient_with_scattering_by_density_of_states_microvolt_per_K": {"300 K": [575, 379, 198, 72], "600 K": [697, 499, 304, 130], "900 K": [754, 556, 358, 170]}, "seebeck_coefficient_by_axis_microvolt_per_K": {"best conducting": {"300 K": [680, 482, 288, 113], "600 K": [765, 566, 369, 179], "900 K": [808, 610, 412, 217]}, "second": {"300 K": [670, 472, 281, 118], "600 K": [760, 562, 364, 173], "900 K": [798, 600, 402, 206]}, "third": {"300 K": [651, 454, 265, 117], "600 K": [772, 574, 378, 197], "900 K": [829, 631, 433, 241]}}, "conductivity_over_relaxation_time_1e18_per_ohm_m_s": {"300 K": [0.018, 0.18, 1.8, 16], "600 K": [0.015, 0.15, 1.5, 14], "900 K": [0.012, 0.12, 1.2, 12]}, "conductivity_over_relaxation_time_by_axis_1e18_per_ohm_m_s": {"best conducting": {"300 K": [0.028, 0.28, 2.8, 26], "600 K": [0.024, 0.24, 2.4, 22], "900 K": [0.02, 0.2, 2.0, 19]}, "second": {"300 K": [0.019, 0.19, 1.9, 17], "600 K": [0.016, 0.16, 1.5, 14], "900 K": [0.013, 0.13, 1.3, 12]}, "third": {"300 K": [0.0061, 0.061, 0.58, 4.6], "600 K": [0.0048, 0.048, 0.47, 4.4], "900 K": [0.0043, 0.043, 0.43, 4.1]}}, "fermi_level_below_the_valence_band_top_eV": {"300 K": [-0.13, -0.07, 0.0, 0.09], "600 K": [-0.32, -0.21, -0.08, 0.05], "900 K": [-0.55, -0.37, -0.19, 0.01]}, "conductivity_mass_in_electron_masses": {"300 K": [1.6, 1.6, 1.6, 1.8], "600 K": [1.9, 1.9, 1.9, 2.1], "900 K": [2.3, 2.3, 2.3, 2.4]}, "seebeck_mass_in_electron_masses": {"300 K": [4.0, 4.0, 4.1, 4.3], "600 K": [4.1, 4.1, 4.1, 4.0], "900 K": [3.8, 3.8, 3.8, 3.7]}, "highest_power_factor_over_relaxation_time_1e10_W_per_m_K2_s": {"300 K": 22, "600 K": 44, "900 K": 54}, "doping_at_that_power_factor_per_cm3": {"300 K": 6e+20, "600 K": 1e+21, "900 K": 1e+21}, "seebeck_coefficient_at_that_power_factor_microvolt_per_K": {"300 K": 145, "600 K": 179, "900 K": 216}, "gap_of_these_bands_eV": 3.39}, "ground_state": {"method": "r²SCAN", "program": "dft", "energy_above_hull_meV_per_atom": 135, "magnetic_order": "none"}, "notes_on_the_results": {"notes": ["The bands are r²SCAN's, corrected by a fit to HSE06's own levels at 66 k-points. Near the edges the fit misses a point that is left out of it by about 5 meV, on average.", "The bands have a gap of 3.39 eV, against a gap of 2.58 eV in r²SCAN with spin–orbit coupling.", "Within 0.3 eV of their top, the valence bands have maxima at the zone-boundary point k = (0, 0, 0.5) (one valley, shared by 2 bands) and at Γ (one valley, 0.14 eV lower). Here k is in the reciprocal axes of the conventional cell. Valleys with a barrier of under 15 meV between them count as one.", "The highest power factor is sought among the dopings of 10¹⁷ to 10²¹ per cm³ that give the coefficient the carriers' own sign, and leave the Fermi level within 0.5 eV of the gap. At 600 and 900 K it is still rising at one of those limits."], "on_the_method": {"known_error": "In our only tests with gaps over 1 eV in r²SCAN, on three oxides and TiCoSb, whose gaps reach 2.2 eV, it fell short of all 14 measured coefficients, typically by a third."}}, "run_times": {"this_property": ["r²SCAN+SOC single point with band energies, 6 runs (8 atoms, 96 k-points): from 7 s (bands at 18 k-points) to 15 s (bands at 173 k-points) on 16 vCPUs (AMD EPYC), summing to 64 s.", "Gaussian-process model of a hybrid's correction to the bands, 3 runs: 2 to 4 s each on 4 vCPUs (AMD EPYC), summing to 9 s.", "HSE06+SOC single point with band energies, 2 runs (8 atoms, 48 k-points, light settings): 73 s (bands at 20 k-points) and 88 s (bands at 28 k-points) on 16 vCPUs (AMD EPYC).", "BoltzTraP2, band interpolation and Boltzmann transport (8 atoms, 14 bands, 378 irreducible k-points): 18 s on 4 vCPUs (AMD EPYC).", "BoltzTraP2, band interpolation and search for valleys (8 atoms, 14 bands, 378 irreducible k-points): 9 s on 4 vCPUs (AMD EPYC).", "Together these used 62 vCPU-minutes."]}}